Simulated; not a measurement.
{"formula": "SiPN3", "space_group": "P2_1", "property": "electronic permittivity and Born charges", "method": {"name": "HSE06 perturbation theory, with the ions held, on the structure from r²SCAN", "program": "dft", "known_error": "In our tests of HSE06 on 19 crystals without moments, the electronic permittivity was typically 2% from the measured one, and at worst 35% too low."}, "notes": ["The indices and the reflectance, at normal incidence, hold well below the gap and above the vibrations, and the polarisability is by Clausius and Mossotti's relation. A single permittivity is a mean over directions, and the single index and the reflectance follow from the mean electronic permittivity. The principal indices are listed lowest first, and the birefringence is their spread.", "Tensors have x along a and y in the plane of a and b, and a Born tensor is that of the atom at its site's listed position, with a row for each direction of the field. An element's sites are numbered in the structure's order.", "The structure's stability wasn't tested in HSE06.", "The remaining notes are on the crystal's structure and ground state.", "The gap in r²SCAN is typically 20 to 30% too narrow, by our tests."], "values": {"electronic_permittivity": 3.84, "refractive_index": 1.96, "principal_refractive_indices": [1.906, 1.95, 2.02], "birefringence": 0.114, "reflectance_below_the_gap": 0.105, "electronic_polarisability_Å3_per_formula_unit": 6.5, "electronic_permittivity_tensor": [[3.63, 0, 0.01], [0, 3.8, 0], [0.01, 0, 4.08]], "born_charges_e": [{"site": "Si", "mean": 3.57, "tensor": [[3.31, 0.16, 0.41], [-0.02, 3.34, 0.16], [-0.08, -0.06, 4.06]]}, {"site": "P", "mean": 3.88, "tensor": [[3.47, 0.03, -0.38], [-0.2, 3.78, 0.23], [0.14, -0.19, 4.4]]}, {"site": "N1", "mean": -2.53, "tensor": [[-2.82, -0.27, -0.77], [-0.3, -2.64, 0.22], [-0.66, 0.38, -2.13]]}, {"site": "N2", "mean": -2.41, "tensor": [[-1.48, -0.02, -0.02], [0.01, -1.52, 0.03], [-0.08, -0.04, -4.22]]}, {"site": "N3", "mean": -2.52, "tensor": [[-2.49, -0.07, 0.76], [0.12, -2.95, 0.48], [0.68, 0.67, -2.12]]}]}, "structure": {"cell": {"a": 5.252, "b": 4.674, "c": 5.253, "beta": 119.66}, "sites": [["Si", "2a", 0.1746, 0, 0.1754], ["P", "2a", 0.4921, 0.4924, 0.1643], ["N", "2a", 0.1667, 0.3537, 0.0698], ["N", "2a", 0.273, 0.9318, 0.5176], ["N", "2a", 0.4145, 0.8385, 0.0685]], "relaxed_in": "r²SCAN", "starting_structure": "a calculated one from the Materials Project"}, "ground_state": {"method": "r²SCAN", "program": "dft", "energy_above_hull_meV_per_atom": 10, "magnetic_order": "none"}, "run_times": {"this_property": ["HSE06 single point (10 atoms, 3×3×3 k-mesh): 12 s on 16 vCPUs (AMD EPYC).", "HSE06 DFPT permittivity and Born charges with their ground state (10 atoms, 3×3×3 k-mesh, further k-points of its own for the field's response): 23 s on 16 vCPUs (AMD EPYC).", "Together these used 9.3 vCPU-minutes."]}}